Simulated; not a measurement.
{"material": "amorphous Zr₃₈Hf₃₇Ti₂₅ oxide", "family": "amorphous high-κ oxides", "design": {"base": "Ti", "second": "Hf", "second_percent": 37, "third": "Zr", "third_percent": 38, "fourth": null, "fourth_percent": 0, "nitrogen": 0}, "nominal_atomic_percent": {"Hf": 12.33, "O": 66.67, "Ti": 8.33, "Zr": 12.67}, "method": "One cell of this glass, which learned potentials quenched from the melt and DFT then relaxed. One cell's values scatter about the glass's. Springs kept the hot anions from pairing. So fast a quench leaves more disorder than a real glass has, and the composition may really crystallise or unmix. VASP then calculated the cells in r²SCAN+rVV10 at one k-point, without spin. A cell counts as relaxed if no force is over 0.15 eV/Å. A learned potential proposes how the ions follow a strain or a field, and directions in which it slides are pinned. That can leave one cell's modulus a fifth too high. The moduli are Voigt's averages, an upper bound. Neighbours are counted within 1.32 times the cation's usual distance to its three nearest anions, and their means are over the cations. The mean bond length averages each kind of bond's median. The formation energy is from the elements' crystals and molecules, whose runs had their own cutoff and k-meshes, with no correction. The electrons' responses are plain r²SCAN's. The spectrum is of independent electrons on a finer mesh, with the empty bands raised by HSE06's shift. Tauc's line is fitted where α is 30,000 to 200,000 per cm, and no gap is given where it ends well below the cells' lowest transitions. The index is at 633 nm, from ε∞ in a finite field, with that spectrum's dispersion.", "check_against_measurements": {"summary": "Against measurements on dense films and bulk glasses of oxides and oxynitrides, this method's mean error, and its root-mean-square error in a change, were: density 1% low and 5% (45 cases); Young's modulus 18% low and 21% (29 cases); index 1% high and 3% (34 cases); dielectric constant κ 3% low and 37% (76 cases); Tauc gap 13% low and 23% (31 cases, and 1 with no value). Over amorphous materials of all sorts, they were 1% high and 2% for 50 bond lengths, and 1% high and 13% for 53 coordination numbers. No formation energy or thermal conductivity was compared.", "properties": {"density": {"bar": "met", "least_change_taken_as_resolved": "12%"}, "Young's modulus": {"bar": "missed, with an error in a change of 21% (23% among films), against a bar of 11% and 64% for predicting no change", "least_change_taken_as_resolved": "26%"}, "refractive index": {"bar": "missed, with an error in a change of 4.1% among films, against a bar of 3.5% and 19% for predicting no change", "least_change_taken_as_resolved": "7%"}, "dielectric constant κ": {"bar": "missed, with an error in a change of 37% (45% among films), against a bar of 15% and 90% for predicting no change", "least_change_taken_as_resolved": "57%"}, "Tauc gap": {"bar": "missed, with an error in a change of 23%, against a bar of 9% and 39% for predicting no change", "least_change_taken_as_resolved": "26%"}, "mean bond length": {"bar": "missed, with an error in a change of 2.7% among films, against a bar of 2% and 22% for predicting no change", "least_change_taken_as_resolved": "4%"}, "mean coordination number": {"bar": "missed, with an error in a change of 13% (15% among films), against a bar of 10% and 69% for predicting no change", "least_change_taken_as_resolved": "17%"}}}, "known_limit": "In the comparison with measurements, five of nine films with much La or Zr had a calculated κ of 1.6 to 1.8 times the measured one, though two of LaLuO₃ had a third too little. So a rise in κ that comes from adding either may not be real.", "atoms_in_the_cell": {"Hf": 13, "O": 68, "Ti": 8, "Zr": 13}, "density_g_per_cm3": 6.741, "youngs_modulus_gpa": 131.942, "mean_coordination": 6.324, "mean_bond_length_angstrom": 2.081, "formation_energy_ev_per_atom": -3.598, "bulk_modulus_gpa": 126.174, "shear_modulus_gpa": 49.763, "failures": [], "structure_from_the_learned_potential": {"cubic_cell_side_angstrom": 10.718, "positions_angstrom": {"Hf": [[9.822, 3.909, 1.116], [8.445, 4.586, 5.681], [10.691, 1.983, 4.212], [1.274, 6.384, 10.141], [3.239, 9.714, 10.033], [5.789, 7.639, 9.556], [10.568, 9.997, 9.823], [2.158, 1.113, 7.23], [4.104, 10.64, 4.61], [2.933, 8.201, 2.24], [8.213, 1.355, 0.276], [3.501, 5.611, 4.471], [8.99, 6.985, 7.674]], "O": [[3.988, 7.158, 5.948], [5.382, 5.87, 8.528], [9.091, 8.329, 5.916], [7.638, 6.603, 9.148], [1.61, 5.005, 4.895], [2.106, 6.064, 8.121], [6.948, 2.372, 9.864], [6.163, 0.452, 8.253], [10.04, 5.894, 1.525], [4.395, 8.36, 0.451], [9.727, 0.065, 1.047], [2.714, 4.908, 2.647], [5.45, 3.309, 7.832], [6.917, 0.34, 1.435], [5.76, 9.738, 5.408], [3.025, 2.683, 8.642], [4.96, 4.237, 4.171], [8.316, 2.727, 1.794], [1.62, 7.028, 1.314], [8.022, 4.357, 7.667], [8.871, 0.323, 9.328], [8.626, 1.587, 4.106], [3.123, 5.416, 10.445], [10.159, 5.554, 6.882], [5.938, 1.185, 3.995], [9.894, 5.984, 4.35], [8.202, 9.717, 3.663], [0.73, 4.395, 10.455], [4.421, 6.932, 2.853], [2.226, 9.78, 1.122], [8.312, 0.036, 6.492], [9.461, 8.903, 8.311], [4.343, 0.642, 0.277], [4.901, 3.753, 10.171], [1.388, 0.675, 10.209], [9.964, 8.474, 0.406], [3.534, 0.272, 8.528], [10.518, 8.504, 3.299], [0.808, 8.241, 6.321], [6.542, 7.54, 4.064], [0.54, 10.667, 7.791], [1.47, 2.17, 5.589], [10.126, 6.556, 9.407], [3.958, 1.417, 5.998], [7.581, 6.436, 6.056], [6.767, 8.406, 7.681], [0.722, 2.715, 8.063], [6.419, 6.712, 0.593], [0.09, 3.683, 2.902], [8.278, 4.725, 0.05], [4.909, 9.702, 2.703], [10.073, 2.341, 10.556], [1.6, 8.554, 9.344], [0.074, 10.554, 5.064], [2.019, 7.265, 3.914], [3.539, 4.466, 6.407], [2.418, 2.646, 0.733], [2.525, 9.656, 3.669], [8.146, 7.868, 2.051], [7.006, 9.185, 10.067], [4.117, 8.415, 8.577], [3.523, 1.158, 2.89], [10.01, 3.358, 5.574], [7.752, 4.84, 3.687], [7.008, 3.123, 5.475], [2.733, 9.869, 6.12], [0.807, 1.078, 2.619], [5.414, 2.788, 1.882]], "Ti": [[1.133, 9.023, 4.677], [2.192, 0.916, 1.598], [7.527, 0.261, 4.735], [9.436, 9.321, 2.037], [5.264, 0.83, 1.928], [9.938, 9.882, 6.652], [7.471, 10.037, 8.483], [1.066, 2.613, 9.853]], "Zr": [[2.564, 7.994, 7.323], [5.917, 7.818, 5.981], [8.631, 6.768, 0.249], [6.917, 4.411, 9.211], [3.769, 4.016, 1.179], [5.981, 8.006, 2.133], [5.017, 3.097, 5.882], [0.862, 4.2, 6.544], [8.599, 7.434, 4.198], [0.742, 5.772, 3.069], [4.945, 1.757, 9.21], [6.95, 3.123, 3.315], [3.769, 4.686, 8.565]]}}, "structure_relaxed_by_dft": {"cubic_cell_side_angstrom": 10.703, "positions_angstrom": {"Hf": [[9.822, 3.902, 1.114], [8.434, 4.572, 5.694], [10.676, 1.988, 4.214], [1.272, 6.389, 10.125], [3.244, 9.707, 10.016], [5.782, 7.627, 9.541], [10.561, 9.985, 9.804], [2.145, 1.128, 7.236], [4.1, 10.623, 4.609], [2.935, 8.208, 2.235], [8.211, 1.349, 0.297], [3.496, 5.605, 4.463], [8.979, 6.983, 7.668]], "O": [[3.978, 7.141, 5.93], [5.37, 5.873, 8.488], [9.071, 8.313, 5.904], [7.62, 6.583, 9.131], [1.603, 5.028, 4.897], [2.088, 6.037, 8.097], [6.926, 2.352, 9.87], [6.157, 0.443, 8.242], [10.039, 5.887, 1.509], [4.392, 8.355, 0.449], [9.726, 0.058, 1.038], [2.699, 4.899, 2.65], [5.432, 3.297, 7.813], [6.921, 0.319, 1.457], [5.744, 9.723, 5.408], [3.004, 2.682, 8.65], [4.964, 4.232, 4.153], [8.301, 2.733, 1.79], [1.623, 7.034, 1.31], [8.008, 4.319, 7.666], [8.86, 0.333, 9.319], [8.618, 1.582, 4.096], [3.121, 5.427, 10.429], [10.134, 5.551, 6.87], [5.918, 1.189, 3.992], [9.883, 5.975, 4.345], [8.185, 9.691, 3.663], [0.727, 4.395, 10.429], [4.406, 6.904, 2.835], [2.225, 9.775, 1.113], [8.298, 0.027, 6.48], [9.451, 8.902, 8.303], [4.351, 0.636, 0.269], [4.9, 3.764, 10.147], [1.403, 0.679, 10.183], [9.944, 8.462, 0.399], [3.527, 0.272, 8.504], [10.505, 8.484, 3.294], [0.787, 8.246, 6.338], [6.511, 7.532, 4.066], [0.538, 10.649, 7.783], [1.474, 2.172, 5.581], [10.109, 6.554, 9.389], [3.933, 1.408, 5.992], [7.569, 6.421, 6.054], [6.782, 8.393, 7.678], [0.715, 2.698, 8.047], [6.397, 6.685, 0.588], [0.091, 3.678, 2.905], [8.279, 4.708, 0.045], [4.887, 9.68, 2.7], [10.072, 2.325, 10.559], [1.604, 8.536, 9.334], [0.071, 10.541, 5.05], [2.031, 7.268, 3.914], [3.528, 4.447, 6.389], [2.416, 2.657, 0.742], [2.51, 9.663, 3.663], [8.131, 7.842, 2.051], [7.011, 9.164, 10.063], [4.12, 8.412, 8.558], [3.518, 1.149, 2.879], [10.009, 3.367, 5.563], [7.732, 4.867, 3.693], [7.0, 3.11, 5.458], [2.727, 9.83, 6.107], [0.794, 1.084, 2.609], [5.403, 2.779, 1.871]], "Ti": [[1.141, 8.999, 4.673], [2.184, 0.924, 1.595], [7.518, 0.264, 4.728], [9.423, 9.3, 2.029], [5.262, 0.824, 1.925], [9.931, 9.856, 6.631], [7.477, 10.023, 8.471], [1.074, 2.618, 9.839]], "Zr": [[2.562, 7.988, 7.308], [5.909, 7.804, 5.987], [8.618, 6.746, 0.244], [6.904, 4.395, 9.208], [3.771, 4.035, 1.182], [5.97, 7.987, 2.129], [5.008, 3.077, 5.859], [0.878, 4.213, 6.547], [8.568, 7.407, 4.188], [0.737, 5.775, 3.066], [4.945, 1.754, 9.192], [6.932, 3.146, 3.307], [3.764, 4.684, 8.543]]}}, "run_times": ["melt and quench on the learned potential PET-MAD-S 1.6 (with VASP's single points, to correct its pressure), 6 runs (99 to 102 atoms): 7,710 to 10,504 s each on 4 vCPUs (AMD EPYC).", "r²SCAN+rVV10 relaxation in VASP, 6 runs (99 to 102 atoms): 421 to 2,692 s each on 16 vCPUs (AMD EPYC, Intel Xeon).", "r²SCAN response to a field in VASP, 4 runs (99 to 102 atoms): 1,242 to 2,756 s each on 16 vCPUs (AMD EPYC, Intel Xeon).", "r²SCAN+rVV10 force constants in VASP, 4 runs (99 to 102 atoms): 619 to 1,038 s each on 16 vCPUs (AMD EPYC, Intel Xeon).", "r²SCAN+rVV10 elastic constants in VASP, 6 runs (99 to 102 atoms): 1,069 to 2,001 s each on 16 vCPUs (AMD EPYC, Intel Xeon).", "HSE06 levels in VASP, 4 runs (99 to 102 atoms): 173 to 377 s each on 16 vCPUs (AMD EPYC, Intel Xeon).", "r²SCAN optical spectrum in VASP, 4 runs (99 to 102 atoms): 837 to 1,897 s each on 16 vCPUs (AMD EPYC, Intel Xeon)."]}